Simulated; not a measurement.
{"formula": "Na2Os2O7", "space_group": "Imma", "property": "relaxed structure and formation energy", "method": {"name": "r²SCAN", "program": "dft", "known_error": "On oxides and halides in our tests, it missed measured formation enthalpies by 0.07 eV per atom and volumes by 1% on average. Its competing phases and elements may have used any of our builds. Put on one zero, their energies agreed within 0.13 meV per atom in nine of ten, but about one magnetic run in fifty ended in another state."}, "notes": ["A learned potential took the relaxation's first steps, and DFT finished it. No distortion of lower symmetry was looked for, except any that an order of spins or orbitals brings, so the crystal may be unstable against one.", "The values with spin–orbit coupling rest on a further run, with no atom moved and the spins started along c. All the others leave it out.", "The hull is built from a list of measured and predicted phases of these elements, in the same method. Most of those were relaxed by a learned potential and then loosely by DFT, which in a few left the potential's cell as it was.", "In our tests the cohesive energies of 22 transition metals missed by 0.4 eV per atom on average, and a compound carries its elements' errors in proportion.", "A label such as Na1 counts that element's sites, in the structure's order.", "The formation energy is relative to bcc Na, hcp Os and O₂ molecules.", "Our list of phases has no other structure of this formula, so none was compared.", "Without a U, r²SCAN can turn an insulating oxide or halide with moments into a metal.", "The magnetic orders were compared without spin–orbit coupling, which is strong on Os, and can change which is lowest.", "r²SCAN can give a metal moments that are too large, or that the real one lacks, and can choose the wrong order."], "caution": "Some of these results are doubtful; see the notes after them.", "structure": {"cell": {"a": 7.237, "b": 10.001, "c": 7.422}, "sites": [["Na", "4a", 0, 0, 0], ["Na", "4c", 0.25, 0.25, 0.25], ["Os", "4b", 0, 0, 0.5], ["Os", "4d", 0.25, 0.25, 0.75], ["O", "4e", 0, 0.25, 0.8204], ["O", "8h", 0, 0.0801, 0.2859], ["O", "16j", 0.2059, 0.1177, 0.5711]], "relaxed_in": "r²SCAN", "before_relaxation": {"source": "a calculated one from the Alexandria database", "space_group": "Imma", "cell": {"a": 7.274, "b": 10.151, "c": 7.565}, "sites": [["Na", "4a", 0, 0, 0], ["Na", "4c", 0.25, 0.25, 0.25], ["Os", "4b", 0, 0, 0.5], ["Os", "4d", 0.25, 0.25, 0.75], ["O", "4e", 0, 0.25, 0.8227], ["O", "8h", 0, 0.0819, 0.2851], ["O", "16j", 0.202, 0.1178, 0.5735]]}}, "values": {"formation_energy_eV_per_atom": -1.397, "energy_above_hull_meV_per_atom": 0, "cohesive_energy_eV_per_atom": 4.88, "band_gap_eV": 0.0, "states_at_fermi_level_per_eV_per_atom": 0.21, "unenhanced_sommerfeld_coefficient_mJ_per_K2_per_mol_of_atoms": 0.5, "density_g_per_cm3": 6.66, "volume_Å3_per_atom": 12.21, "magnetic_order": "antiferromagnetic", "kind_of_order_is_decided_in_this_method": true, "net_moment_μB_per_formula_unit": 0.0, "formation_energy_with_spin_orbit_eV_per_atom": -1.405, "band_gap_with_spin_orbit_eV": 0.0, "states_at_fermi_level_with_spin_orbit_per_eV_per_atom": 0.18, "dimensions_of_bonding": 3, "is_polar": false, "nearest_neighbours_Å": {"Os–O": 1.78, "Na–O": 2.27}, "neighbours": {"Na1": "8 O (2 at 2.27, 4 at 2.49 and 2 at 2.83 Å) [NaO₈ hexagonal bipyramid]", "Na2": "8 O (4 at 2.50 and 4 at 2.74 Å)", "Os1 and Os2": "6 O at 1.78 to 1.97 Å [OsO₆ octahedron, uneven bonds, angles 82 to 98°]", "O1": "2 Os at 1.88 Å (148° apart) and 2 Na at 2.83 Å", "O2": "1 Os at 1.78 Å and 3 Na (1 at 2.27 and 2 at 2.50 Å)", "O3": "2 Os at 1.90 and 1.97 Å (137° apart) and 2 Na at 2.49 and 2.74 Å"}, "shortest_distances_of_other_pairs_Å": {"Na–Na": 3.6, "Na–Os": 3.6, "Os–Os": 3.6}, "lowest_mixture_of_other_formulas": [{"formula": "NaOsO4", "space_group": "I4_1/a", "share_of_atoms": 0.545, "formation_energy_eV_per_atom": -1.349, "structure_is_by_analogy": true}, {"formula": "NaOsO3", "space_group": "P2_1/m", "share_of_atoms": 0.455, "formation_energy_eV_per_atom": -1.445, "structure_is_from": "our own calculations"}], "energy_above_that_mixture_meV_per_atom": -4}, "notes_on_the_results": {"notes": ["The states at the Fermi level are averaged over about 0.1 eV. Its bands overlap so little that this average may be what gives it most of them, so they and the Sommerfeld coefficient are only rough.", "Through its 8 O, Na1 shares edges with 4 Na and 6 Os, and corners with 2 Na and 2 Os. Through its 8 O, Na2 shares edges with 6 Na and 6 Os. Through its 6 O, Os1 shares edges with 6 Na, and corners with 2 Na and 4 Os (Os–O–Os 137°). Through its 6 O, Os2 shares edges with 6 Na, and corners with 6 Os (Os–O–Os 137 to 148°).", "The relaxed crystal is itself among the listed phases, one from Alexandria.", "It has no gap, as the valence and conduction bands overlap, by at least 0.20 eV.", "With spin–orbit coupling it has no gap, as the valence and conduction bands overlap by at least 0.16 eV. Without it there is none, as they overlap by at least 0.20 eV. The two overlaps come from different k-points, so a change in them needn't all be the coupling's."]}, "run_times": {"relaxation_and_ground_state": ["The learned potential PET-MAD, first guess at the structure, which DFT may not use (22 atoms): 39 s on 4 vCPUs (AMD EPYC).", "r²SCAN single point, 5 runs (22 atoms): from 15 s (4×4×4 k-mesh, light settings) to 31 s (4×4×4 k-mesh, spin-polarised, light settings) on 4 vCPUs (Intel Xeon), summing to 2.2 min.", "r²SCAN single point, 9 runs (spin-polarised): from 8 s (22 atoms, 4×4×4 k-mesh, light settings) to 43 s (44 atoms, 200 k-points) on 16 vCPUs (AMD EPYC), summing to 2.9 min.", "r²SCAN relaxation, 3 runs (spin-polarised): from 26 s (22 atoms, 144 k-points, 7 steps) to 51 s (44 atoms, 72 k-points, 6 steps) on 16 vCPUs, summing to 2.1 min.", "r²SCAN single point with band energies, 2 runs (44 atoms, 200 k-points, spin-polarised): 89 s (bands at 107 k-points) and 2.2 min (bands at 15 k-points) on 16 vCPUs.", "r²SCAN single point with density of states (44 atoms, 32 k-points, 256-point k-mesh for the density of states, spin-polarised): 86 s on 16 vCPUs (Intel Xeon).", "r²SCAN+SOC single point with density of states (44 atoms, 32 k-points, 256-point k-mesh for the density of states): 3.7 min on 16 vCPUs (Intel Xeon).", "r²SCAN+SOC single point with band energies (44 atoms, 32 k-points, bands at 14 k-points): 71 s on 16 vCPUs (AMD EPYC).", "Together these used 4.2 vCPU-hours."]}}